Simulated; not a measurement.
{"formula": "Li3BN2", "space_group": "P2_1/c", "property": "point defect", "of": {"defect": "interstitial N"}, "method": {"name": "HSE06 supercell at one k-point, with the atoms held where r²SCAN left them after a search in PBEsol, and corrected for its size", "program": "VASP 6.6.1, with our DFT code for the band gap and the permittivities, and pydefect 0.10.1 for the correction", "known_error": "This sort of defect wasn't checked systematically, but donors' levels deeper than 0.1 eV were 0.3 eV from measured ones on average, and anion vacancies' 0.5 eV; it binds localised holes less deeply than our study in r²SCAN, by up to 2 eV in the widest gaps."}, "notes": ["Charges from +3 to −3 were calculated, in a supercell of 96 atoms whose images lie 9.7 Å apart. There, at one mean-value k-point, away from Γ, VASP relaxed 25 defect structures with PBEsol, and then, with r²SCAN, the best at each charge that the defect held. A relaxation stops, often at its first step in the second functional, once it is predicted to gain under 4 meV more in the first or 8 meV in the second, and that gain is counted. One that runs out of steps may have up to 50 meV left. The size correction (after Kumagai and Oba) uses a static permittivity of 7.7 to 11.2 by axis.", "VASP then ran HSE06 on six of the defect's structures and on the perfect cell, with the atoms held. Those are the states that were stable in r²SCAN or might become so, and the hybrid hasn't tested any other charge. The valence-band top is the perfect cell's highest level, moved by r²SCAN's step from its k-point to the true top, and the gap of 4.7 eV is HSE06's by our DFT code.", "Each charge's spin was chosen at a k-point that splits degenerate levels, and in PBEsol unless another came close there, so a higher one may be the true one. Only its likeliest places were calculated, so a lower one may have been missed. Only the nearest neighbours are listed, so longer bonds may be left out.", "The remaining notes are on the crystal's structure and ground state.", "The gap in r²SCAN is typically 20 to 30% too narrow, by our tests."], "caution": "Some of these results are doubtful; see the notes after them.", "structure": {"cell": {"a": 5.105, "b": 7.039, "c": 6.722, "beta": 112.85}, "sites": [["Li", "4e", 0.2428, 0.2078, 0.3136], ["Li", "4e", 0.2487, 0.5126, 0.1247], ["Li", "4e", 0.2503, 0.5167, 0.5012], ["B", "4e", 0.2851, 0.6803, 0.8239], ["N", "4e", 0.0652, 0.5618, 0.7813], ["N", "4e", 0.4938, 0.2032, 0.1338]], "relaxed_in": "r²SCAN", "starting_structure": "a calculated one from the Materials Project"}, "values": {"host_band_gap_eV": 4.7, "stable_charges": [1, 0, -1, -3], "transition_levels": [{"charges": "+1/0", "above_valence_band_eV": 0.49, "below_conduction_band_eV": 4.21}, {"charges": "0/-1", "above_valence_band_eV": 2.31, "below_conduction_band_eV": 2.39}, {"charges": "-1/-3", "above_valence_band_eV": 3.03, "below_conduction_band_eV": 1.67}]}, "ground_state": {"method": "r²SCAN", "program": "our DFT code", "energy_above_hull_meV_per_atom": 0, "magnetic_order": "none"}, "notes_on_the_results": {"notes": ["As the Fermi level rises through the gap, the defect's charge goes from +1 to 0, then −1, then −3. (+1/0) lies 0.49 eV above the valence-band top and 4.21 eV below the conduction-band bottom. (0/−1) lies 2.31 eV above the valence-band top and 2.39 eV below the conduction-band bottom. (−1/−3) lies 3.03 eV above the valence-band top and 1.67 eV below the conduction-band bottom. It takes more than one electron at once (negative U), and there the charge −2 lies 0.17 eV higher.", "Counting from the valence-band top, the study from r²SCAN's energies, in the same gap, has (+1/0) at 0.68 eV; (0/−1) at 2.28 eV; (−1/−2) unsettled at 2.95 eV; (−2/−3) at 3.34 eV. That study's energy at a charge of −2 isn't plain r²SCAN's, whose self-interaction tends to spread a carrier. The trapped hole's energy is taken from its orbital, as calculated in the same structure without that carrier.", "At a charge of −3, it has 2 B at 1.50 Å and 5 Li at 1.92 to 2.20 Å. At a charge of −1, it has 1 B at 1.45 Å, 1 N at 1.68 Å and 5 Li at 1.90 to 2.20 Å. At a charge of 0, with one unpaired electron and 84% of the atoms' spin on two N, it has 1 N at 1.44 Å and 1 B at 1.47 Å. At a charge of +1, with two unpaired electrons and 85% of the atoms' spin on three N, it has 1 N at 1.38 Å and 1 B at 1.47 Å.", "With self-interaction taken out, the study in r²SCAN traps a hole 3.34 eV from the valence-band top, at a charge of −2. Methods can differ by half an eV or more on such a carrier, even on one structure.", "In r²SCAN another spin lay about as low at a charge of +1. The hybrid wasn't run with that spin, so such a charge may be more stable than it seems here.", "HSE06 often makes so wide a gap too narrow, by a few tenths of an eV or, in the widest, by over 2 eV, so levels may lie further from one edge or both than is given, and one just inside the true gap may be missed."]}, "run_times": {"this_property": ["Our DFT code, r²SCAN single point (24 atoms, 48 k-points): 10 s on 4 vCPUs (Intel Xeon).", "Our DFT code, HSE06 single point with band energies (24 atoms, 24 k-points, bands at 3 k-points): 40 s on 16 vCPUs (AMD EPYC).", "Our DFT code, r²SCAN single point with band energies (24 atoms, 90 k-points, bands at 4 k-points): 18 s on 4 vCPUs (AMD EPYC).", "Our DFT code, r²SCAN DFPT Γ-point phonons, permittivity and Born charges with their ground state (24 atoms, 48 k-points, further k-points of its own for the field's response): 36 s on 16 vCPUs (AMD EPYC).", "pydefect, finite-size charge corrections, 43 runs: 2 to 6 s each on 4 vCPUs, summing to 1.8 min.", "Its runs, timed or not, include those on the perfect crystal, and the semilocal search for the defect's structures."]}}